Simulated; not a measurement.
{"material": "amorphous Ge₃₃S₃₁Te₂₉Se₇", "family": "infrared chalcogenide glasses", "design": {"base": "Ge", "second": "S", "second_percent": 31, "third": "Se", "third_percent": 7, "fourth": "Te", "fourth_percent": 29}, "nominal_atomic_percent": {"Ge": 33.0, "S": 31.0, "Se": 7.0, "Te": 29.0}, "method": "One cell of this glass, which learned potentials quenched from the melt and DFT then relaxed. One cell's values scatter about the glass's. The melts were cooled under a load, which was chosen to bring six trial glasses near their measured densities. So fast a quench leaves more disorder than a real glass has, and the composition may really crystallise or unmix. VASP then calculated the cells in r²SCAN+rVV10 at one k-point, without spin. A cell counts as relaxed if no force is over 0.15 eV/Å. A learned potential proposes how the ions follow a strain or a field, and directions in which it slides are pinned. That can leave one cell's modulus a fifth too high. The moduli are Voigt's averages, an upper bound. Neighbours are counted within 0.4 Å of the sum of their covalent radii but not across four-membered rings, and their means are over the atoms. The mean bond length averages each kind of bond's median. The formation energy is from the elements' crystals and molecules, whose runs had their own cutoff and k-meshes, with no correction. The electrons' responses are plain r²SCAN's. The spectrum is of independent electrons on a finer mesh, with the empty bands raised by HSE06's shift. Tauc's line is fitted where α is 100,000 to 400,000 per cm. The index is at 1550 nm, from that spectrum alone. The index leaves out the defects' absorption, below the Tauc gap or under 0.25 eV in r²SCAN. A nearly gapless cell's index can be a fifth from the others'.", "check_against_measurements": {"summary": "Against measurements on chalcogenide films and glasses, this method's mean error, and its root-mean-square error in a change, were: density 3% low and 4% (32 cases, and 1 with no value); Young's modulus 14% low and 20% (32 cases); index 7% high and 11% (18 cases); dielectric constant κ 4% high and 24% (8 cases, and 2 with no value); Tauc gap 22% low and 29% (27 cases). Over amorphous materials of all sorts, they were 1% high and 2% for 50 bond lengths, and 1% high and 13% for 53 coordination numbers. Between like materials the Tauc gap did no better than predicting no change. There were too few cases to judge dielectric constant κ. No formation energy or thermal conductivity was compared.", "properties": {"density": {"bar": "met", "least_change_taken_as_resolved": "10%"}, "Young's modulus": {"bar": "missed, with an error in a change of 20%, against a bar of 13% and 44% for predicting no change", "least_change_taken_as_resolved": "22%"}, "refractive index": {"bar": "missed, with an error in a change of 11%, against a bar of 3.5% and 22% for predicting no change", "least_change_taken_as_resolved": "13%"}, "mean bond length": {"bar": "missed, with an error in a change of 2.7% among films, against a bar of 2% and 22% for predicting no change", "least_change_taken_as_resolved": "4%"}, "mean coordination number": {"bar": "missed, with an error in a change of 13% (15% among films), against a bar of 10% and 69% for predicting no change", "least_change_taken_as_resolved": "17%"}}, "failed": {"Tauc gap, between like materials": "an error in a change of 29%, against a bar of 9% and 24% for predicting no change"}}, "atoms_in_the_cell": {"Ge": 33, "S": 31, "Se": 7, "Te": 29}, "density_g_per_cm3": 3.966, "youngs_modulus_gpa": 17.886, "mean_coordination": 2.66, "mean_bond_length_angstrom": 2.423, "formation_energy_ev_per_atom": -0.128, "refractive_index": 2.82, "tauc_gap_ev": 1.166, "bulk_modulus_gpa": 13.759, "shear_modulus_gpa": 6.968, "hse06_gap_between_levels_at_gamma_ev": 1.147, "failures": ["It gave no response to a field. Its Born charges missed their sum rule by over 0.1 e an atom, as a stalled run's can, and it is left out."], "structure_from_the_learned_potential": {"cubic_cell_side_angstrom": 14.696, "positions_angstrom": {"Ge": [[11.915, 8.411, 2.118], [5.887, 11.913, 5.582], [12.184, 4.669, 2.769], [1.702, 10.788, 8.233], [2.664, 2.733, 7.311], [3.473, 8.279, 1.51], [12.059, 11.429, 9.947], [7.701, 13.483, 4.844], [11.571, 12.651, 1.581], [14.287, 5.778, 10.796], [0.713, 9.328, 11.272], [4.773, 2.843, 13.044], [14.304, 14.306, 0.077], [3.017, 0.066, 13.189], [7.643, 0.937, 2.463], [13.3, 7.737, 13.617], [8.28, 3.673, 10.312], [5.444, 1.451, 1.497], [6.981, 5.81, 12.603], [0.003, 3.059, 9.567], [10.975, 1.887, 2.187], [2.975, 10.411, 4.077], [2.916, 13.921, 6.918], [6.072, 8.3, 0.213], [8.774, 10.861, 6.848], [0.18, 6.597, 1.99], [11.449, 13.572, 12.814], [1.347, 13.385, 4.988], [7.4, 7.493, 10.86], [14.642, 0.518, 7.459], [5.918, 1.142, 11.668], [9.983, 10.15, 9.582], [9.613, 13.912, 8.556]], "S": [[12.717, 0.572, 13.518], [11.423, 14.492, 2.926], [8.464, 4.136, 12.47], [1.205, 13.488, 13.392], [5.532, 8.332, 2.389], [7.285, 6.427, 0.02], [11.805, 13.129, 8.555], [10.211, 12.752, 14.496], [14.163, 5.95, 14.654], [10.108, 9.213, 7.517], [2.674, 2.242, 13.533], [0.051, 9.424, 13.4], [2.211, 2.931, 9.507], [14.245, 5.055, 3.497], [13.684, 12.317, 0.931], [12.695, 11.886, 12.027], [10.906, 6.528, 2.915], [0.783, 2.212, 6.242], [1.459, 14.067, 8.604], [9.029, 2.092, 1.162], [14.318, 3.706, 11.649], [2.365, 10.138, 1.93], [7.062, 9.988, 5.748], [14.107, 8.611, 2.508], [11.155, 3.15, 4.057], [6.007, 3.157, 0.163], [13.444, 1.271, 9.181], [4.571, 11.994, 3.785], [6.856, 1.975, 9.812], [1.105, 11.165, 5.021], [4.012, 8.256, 14.042]], "Se": [[12.313, 3.294, 0.794], [2.488, 6.262, 2.248], [9.772, 12.723, 5.782], [12.395, 6.869, 11.618], [4.354, 1.108, 6.978], [11.35, 8.661, 14.535], [8.205, 11.749, 9.069]], "Te": [[7.826, 13.044, 2.304], [10.568, 2.931, 9.411], [4.482, 12.007, 7.768], [3.828, 2.438, 3.208], [3.147, 5.019, 6.231], [3.896, 8.462, 5.454], [1.837, 7.022, 10.904], [7.739, 5.836, 8.845], [13.794, 9.618, 9.153], [7.48, 10.373, 14.382], [7.798, 1.354, 5.018], [9.557, 8.671, 11.581], [0.269, 1.34, 1.873], [2.47, 11.096, 10.891], [4.893, 13.91, 0.193], [5.748, 4.492, 3.119], [5.301, 9.016, 10.556], [13.838, 5.225, 8.218], [5.83, 4.761, 5.851], [9.708, 0.094, 11.304], [10.942, 5.552, 8.397], [4.003, 14.361, 10.821], [2.426, 8.19, 7.84], [2.222, 14.251, 2.674], [13.579, 13.857, 5.593], [6.21, 11.211, 12.083], [10.892, 10.608, 3.177], [4.626, 5.067, 11.838], [7.443, 14.352, 13.199]]}}, "structure_relaxed_by_dft": {"cubic_cell_side_angstrom": 14.737, "positions_angstrom": {"Ge": [[12.037, 8.536, 2.103], [5.988, 11.998, 5.633], [12.248, 4.741, 2.71], [1.884, 10.782, 8.309], [2.162, 2.705, 7.357], [3.548, 8.246, 1.446], [12.116, 11.412, 10.138], [7.775, 13.575, 4.917], [11.724, 12.767, 1.677], [14.17, 5.88, 10.629], [0.81, 9.318, 11.351], [4.854, 2.862, 13.051], [14.461, 14.33, 0.116], [3.081, 0.086, 13.216], [7.696, 0.961, 2.438], [13.362, 7.889, 13.641], [8.417, 3.734, 10.058], [5.51, 1.491, 1.452], [6.939, 5.856, 12.308], [13.968, 3.06, 9.226], [11.113, 1.904, 2.22], [3.184, 10.302, 4.15], [2.869, 14.029, 6.998], [6.131, 8.297, 0.094], [8.884, 10.996, 7.034], [0.199, 6.657, 1.921], [11.563, 13.64, 12.974], [1.326, 13.287, 5.139], [7.231, 7.554, 10.556], [14.476, 0.156, 7.836], [6.064, 1.171, 11.692], [10.043, 10.127, 9.791], [9.619, 13.948, 8.831]], "S": [[12.86, 0.595, 13.642], [11.698, 14.604, 3.039], [8.526, 4.252, 12.227], [1.309, 13.486, 13.462], [5.622, 8.164, 2.292], [7.308, 6.429, 14.447], [11.701, 12.953, 8.618], [10.312, 12.885, 14.676], [14.1, 6.032, 14.667], [10.271, 9.368, 7.645], [2.746, 2.253, 13.563], [0.181, 9.491, 13.492], [1.641, 3.08, 9.444], [14.305, 5.142, 3.456], [13.802, 12.348, 0.964], [12.818, 11.97, 12.179], [10.977, 6.622, 2.763], [0.397, 1.738, 6.351], [1.516, 13.904, 8.777], [9.174, 2.041, 1.162], [13.907, 3.852, 11.432], [2.504, 10.119, 1.991], [7.169, 10.09, 5.952], [14.236, 8.697, 2.479], [11.24, 3.239, 4.047], [6.033, 3.255, 0.157], [13.399, 0.777, 9.629], [4.736, 11.918, 3.789], [7.117, 1.846, 9.813], [1.363, 11.025, 5.198], [4.053, 8.325, 13.996]], "Se": [[12.399, 3.318, 0.774], [2.508, 6.234, 2.12], [9.832, 12.86, 5.912], [12.424, 7.179, 11.614], [4.092, 1.309, 7.049], [11.47, 8.939, 14.59], [8.249, 11.734, 9.286]], "Te": [[7.905, 13.102, 2.382], [10.715, 3.082, 8.98], [4.626, 12.252, 7.808], [3.902, 2.257, 3.286], [2.475, 4.821, 5.897], [4.058, 8.273, 5.44], [1.793, 6.958, 10.997], [7.501, 5.784, 8.647], [13.944, 9.734, 9.238], [7.553, 10.39, 14.381], [7.739, 1.411, 4.999], [9.419, 8.467, 11.569], [0.484, 1.287, 1.901], [2.591, 11.104, 11.018], [4.967, 13.976, 0.177], [5.635, 4.473, 3.291], [5.126, 9.171, 10.478], [13.718, 6.042, 8.034], [5.217, 4.772, 6.005], [9.888, 0.217, 11.478], [10.999, 5.843, 8.217], [4.06, 14.512, 10.831], [2.692, 8.11, 7.969], [2.251, 14.108, 2.792], [13.612, 13.256, 6.022], [6.206, 11.242, 12.133], [11.047, 10.712, 3.269], [4.607, 4.926, 11.611], [7.58, 14.412, 13.239]]}}, "run_times": ["melt and quench on a learned NEP in LAMMPS, and an anneal on PET-MAD-S 1.6, 6 runs (100 atoms): 1,180 to 1,646 s each on 4 vCPUs (AMD EPYC, Intel Xeon).", "r²SCAN+rVV10 relaxation in VASP, 6 runs (100 atoms): 766 to 3,924 s each on 16 vCPUs (AMD EPYC, Intel Xeon).", "r²SCAN response to a field in VASP, 4 runs (100 atoms): 1,751 to 3,353 s each on 16 vCPUs (AMD EPYC, Intel Xeon).", "r²SCAN+rVV10 force constants in VASP, 3 runs (100 atoms): 588 to 945 s each on 16 vCPUs (AMD EPYC, Intel Xeon).", "r²SCAN+rVV10 elastic constants in VASP, 6 runs (100 atoms): 1,063 to 2,094 s each on 16 vCPUs (AMD EPYC, Intel Xeon).", "HSE06 levels in VASP, 4 runs (100 atoms): 194 to 252 s each on 16 vCPUs (AMD EPYC).", "r²SCAN optical spectrum in VASP, 4 runs (100 atoms): 437 to 1,415 s each on 16 vCPUs (AMD EPYC, Intel Xeon)."]}